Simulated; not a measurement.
{"formula": "EuGdRuH6", "space_group": "F-43m", "property": "band gap", "method": {"name": "HSE06, without phonons or spin–orbit coupling", "program": "dft", "known_error": "In our tests HSE06 closed several narrow gaps, of up to 0.3 eV, and an optical one of 0.75 eV. A zero can also be false where the real crystal has a lower symmetry."}, "notes": ["The run keeps the crystal's symmetry, so it could miss a gap that needs orbitals or charges to order.", "The remaining notes are on the crystal's structure and ground state.", "r²SCAN puts Eu's filled 4f levels too high, which narrows the gap of a compound of divalent Eu or closes it, and its volume can be 5% too small.", "r²SCAN can choose the wrong magnetic order in a metal."], "values": {"band_gap_eV": 0.0}, "structure": {"cell": {"a": 7.292}, "sites": [["Eu", "4a", 0, 0, 0], ["Gd", "4b", 0.5, 0.5, 0.5], ["Ru", "4c", 0.25, 0.25, 0.25], ["H", "24g", 0.0128, 0.25, 0.25]], "relaxed_in": "r²SCAN", "starting_structure": "a calculated one, made by putting other elements into a structure from the Materials Project or the Crystallography Open Database and relaxing it with the learned potential PET-OMat"}, "ground_state": {"method": "r²SCAN", "program": "dft", "energy_above_hull_meV_per_atom": 30, "band_gap_eV": 0.0, "magnetic_order": "ferromagnetic"}, "notes_on_the_results": {"notes": ["It isn't counted as a half-metal in HSE06: the minority spin has a gap of 3.75 eV, but the Fermi level lies at or beyond its upper edge."]}, "run_times": {"this_property": ["HSE06 single point with band energies, 2 runs (9 atoms, 6×6×6 k-mesh, bands at 2 k-points, spin-polarised): 38 s to 2.0 min each on 16 vCPUs (Intel Xeon).", "PBEsol+U single point, 4 runs (9 atoms, 3×3×3 k-mesh, spin-polarised): 6 to 10 s each on 4 vCPUs (Intel Xeon), summing to 31 s.", "PBEsol+U search for the lowest filling of the orbitals (9 atoms, 3×3×3 k-mesh, spin-polarised, light settings): 13 s on 4 vCPUs (Intel Xeon).", "Together these used 46 vCPU-minutes."]}}